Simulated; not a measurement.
{"material": "amorphous La₅₅Si₂₃Al₂₂ oxynitride with 39% N", "family": "amorphous high-κ oxides", "design": {"base": "La", "second": "Al", "second_percent": 22, "third": "Si", "third_percent": 23, "fourth": null, "fourth_percent": 0, "nitrogen": 39}, "nominal_atomic_percent": {"Al": 9.36, "La": 23.39, "N": 22.41, "O": 35.06, "Si": 9.78}, "method": "One cell of this glass, which learned potentials quenched from the melt and DFT then relaxed. One cell's values scatter about the glass's. Springs kept the hot anions from pairing. So fast a quench leaves more disorder than a real glass has, and the composition may really crystallise or unmix. VASP then calculated the cells in r²SCAN+rVV10 at one k-point, without spin. A cell counts as relaxed if no force is over 0.15 eV/Å. A learned potential proposes how the ions follow a strain or a field, and directions in which it slides are pinned. That can leave one cell's modulus a fifth too high. The moduli are Voigt's averages, an upper bound. Neighbours are counted within 1.32 times the cation's usual distance to its three nearest anions, and their means are over the cations. The mean bond length averages each kind of bond's median. The formation energy is from the elements' crystals and molecules, whose runs had their own cutoff and k-meshes, with no correction. The electrons' responses are plain r²SCAN's. The spectrum is of independent electrons on a finer mesh, with the empty bands raised by HSE06's shift. Tauc's line is fitted where α is 30,000 to 200,000 per cm, and no gap is given where it ends well below the cells' lowest transitions. The index is at 633 nm, from ε∞ in a finite field, with that spectrum's dispersion.", "check_against_measurements": {"summary": "Against measurements on dense films and bulk glasses of oxides and oxynitrides, this method's mean error, and its root-mean-square error in a change, were: density 1% low and 5% (45 cases); Young's modulus 18% low and 21% (29 cases); index 1% high and 3% (34 cases); dielectric constant κ 3% low and 37% (76 cases); Tauc gap 13% low and 23% (31 cases, and 1 with no value). Over amorphous materials of all sorts, they were 1% high and 2% for 50 bond lengths, and 1% high and 13% for 53 coordination numbers. No formation energy or thermal conductivity was compared.", "properties": {"density": {"bar": "met", "least_change_taken_as_resolved": "12%"}, "Young's modulus": {"bar": "missed, with an error in a change of 21% (23% among films), against a bar of 11% and 64% for predicting no change", "least_change_taken_as_resolved": "26%"}, "refractive index": {"bar": "missed, with an error in a change of 4.1% among films, against a bar of 3.5% and 19% for predicting no change", "least_change_taken_as_resolved": "7%"}, "dielectric constant κ": {"bar": "missed, with an error in a change of 37% (45% among films), against a bar of 15% and 90% for predicting no change", "least_change_taken_as_resolved": "57%"}, "Tauc gap": {"bar": "missed, with an error in a change of 23%, against a bar of 9% and 39% for predicting no change", "least_change_taken_as_resolved": "26%"}, "mean bond length": {"bar": "missed, with an error in a change of 2.7% among films, against a bar of 2% and 22% for predicting no change", "least_change_taken_as_resolved": "4%"}, "mean coordination number": {"bar": "missed, with an error in a change of 13% (15% among films), against a bar of 10% and 69% for predicting no change", "least_change_taken_as_resolved": "17%"}}}, "known_limit": "In the comparison with measurements, five of nine films with much La or Zr had a calculated κ of 1.6 to 1.8 times the measured one, though two of LaLuO₃ had a third too little. So a rise in κ that comes from adding either may not be real.", "atoms_in_the_cell": {"Al": 10, "La": 23, "N": 23, "O": 35, "Si": 10}, "density_g_per_cm3": 5.121, "youngs_modulus_gpa": 94.591, "mean_coordination": 5.372, "mean_bond_length_angstrom": 2.264, "formation_energy_ev_per_atom": -2.63, "static_dielectric_constant": 18.759, "refractive_index": 2.128, "tauc_gap_ev": 3.533, "bulk_modulus_gpa": 89.289, "shear_modulus_gpa": 35.737, "electronic_dielectric_constant": 4.327, "hse06_gap_between_levels_at_gamma_ev": 3.516, "failures": [], "structure_from_the_learned_potential": {"cubic_cell_side_angstrom": 11.478, "positions_angstrom": {"Al": [[2.078, 0.715, 10.843], [5.173, 1.596, 0.205], [8.221, 1.408, 1.609], [9.009, 11.378, 8.612], [8.709, 4.608, 2.122], [3.943, 0.657, 4.708], [10.059, 8.993, 6.359], [5.593, 4.492, 6.755], [10.622, 6.091, 7.659], [6.541, 1.557, 6.439]], "La": [[9.95, 10.805, 3.865], [2.104, 5.617, 7.36], [6.944, 9.939, 7.062], [7.994, 7.481, 3.2], [9.232, 6.223, 10.584], [3.714, 2.916, 9.012], [0.053, 5.546, 4.353], [0.176, 7.905, 1.532], [10.359, 2.489, 10.982], [3.533, 9.994, 0.812], [6.043, 5.4, 0.436], [8.893, 9.883, 0.199], [1.932, 10.041, 3.782], [4.695, 7.514, 9.017], [6.069, 3.286, 3.426], [3.826, 6.682, 3.773], [2.098, 3.435, 1.604], [0.61, 8.834, 9.347], [9.418, 2.883, 6.969], [7.156, 2.637, 9.555], [6.053, 10.736, 3.11], [0.849, 1.984, 5.074], [3.17, 10.844, 7.793]], "N": [[9.894, 0.315, 1.482], [10.037, 1.62, 4.921], [0.2, 6.137, 9.143], [4.9, 4.631, 5.081], [1.838, 1.476, 9.227], [1.899, 6.959, 11.171], [2.277, 8.337, 7.37], [0.814, 10.083, 1.52], [8.589, 2.906, 2.671], [7.561, 7.548, 0.526], [1.661, 7.578, 4.625], [4.671, 7.557, 0.061], [5.483, 0.789, 10.077], [11.102, 7.52, 6.662], [7.851, 0.954, 7.629], [5.813, 8.377, 2.591], [5.49, 0.218, 5.651], [3.614, 5.445, 1.689], [3.852, 11.148, 3.116], [6.077, 10.012, 0.253], [5.234, 9.761, 8.818], [10.468, 0.564, 9.492], [7.422, 2.637, 5.192]], "O": [[8.48, 4.554, 0.388], [5.635, 2.821, 7.444], [9.298, 3.609, 9.245], [0.033, 1.778, 7.26], [11.042, 4.761, 6.53], [2.488, 0.171, 5.589], [4.445, 5.394, 7.804], [8.209, 1.676, 11.332], [2.455, 4.784, 9.583], [2.324, 10.466, 10.423], [2.745, 8.0, 1.973], [0.599, 0.538, 3.186], [0.634, 3.638, 3.186], [10.474, 8.276, 11.023], [5.274, 3.312, 11.093], [0.113, 9.672, 5.524], [6.231, 1.394, 1.656], [8.704, 9.073, 5.204], [7.074, 5.269, 2.624], [6.614, 7.57, 7.518], [0.867, 10.772, 8.015], [7.259, 5.015, 6.984], [7.714, 10.526, 9.629], [6.857, 5.876, 9.52], [9.841, 5.877, 2.678], [9.418, 9.879, 7.71], [9.579, 8.926, 2.364], [0.587, 4.513, 0.0], [2.878, 3.285, 6.685], [3.403, 1.346, 0.415], [3.548, 2.43, 4.228], [0.837, 1.253, 0.57], [2.319, 4.856, 4.802], [8.996, 6.514, 8.177], [8.008, 0.577, 3.421]], "Si": [[1.23, 5.571, 10.377], [7.403, 6.248, 8.007], [3.229, 6.869, 0.79], [6.092, 8.361, 0.857], [6.054, 10.671, 10.064], [0.112, 0.162, 1.61], [3.466, 3.764, 5.235], [1.075, 8.272, 6.087], [8.627, 2.033, 4.147], [0.387, 0.797, 8.516]]}}, "structure_relaxed_by_dft": {"cubic_cell_side_angstrom": 11.449, "positions_angstrom": {"Al": [[2.059, 0.742, 10.822], [5.149, 1.594, 0.195], [8.192, 1.4, 1.604], [8.993, 11.366, 8.6], [8.669, 4.596, 2.099], [3.948, 0.629, 4.712], [10.064, 8.985, 6.367], [5.586, 4.451, 6.731], [10.592, 6.104, 7.645], [6.529, 1.534, 6.429]], "La": [[9.919, 10.779, 3.879], [2.082, 5.582, 7.317], [6.942, 9.889, 7.06], [7.985, 7.471, 3.161], [9.22, 6.197, 10.541], [3.7, 2.917, 8.998], [0.074, 5.526, 4.303], [0.169, 7.885, 1.5], [10.326, 2.486, 10.976], [3.52, 9.959, 0.781], [6.014, 5.4, 0.409], [8.881, 9.883, 0.183], [1.934, 9.981, 3.757], [4.589, 7.497, 8.962], [6.034, 3.257, 3.394], [3.862, 6.665, 3.781], [2.121, 3.408, 1.574], [0.629, 8.808, 9.331], [9.391, 2.895, 6.939], [7.142, 2.633, 9.519], [6.048, 10.692, 3.084], [0.863, 1.944, 5.065], [3.216, 10.874, 7.836]], "N": [[9.868, 0.338, 1.47], [10.009, 1.629, 4.895], [0.175, 6.104, 9.137], [4.892, 4.605, 5.057], [1.81, 1.506, 9.212], [1.887, 6.973, 11.136], [2.365, 8.312, 7.399], [0.821, 10.063, 1.463], [8.558, 2.901, 2.653], [7.56, 7.537, 0.537], [1.708, 7.547, 4.674], [4.653, 7.559, 0.056], [5.411, 0.78, 10.026], [11.147, 7.566, 6.756], [7.848, 0.982, 7.621], [5.783, 8.333, 2.587], [5.478, 0.175, 5.678], [3.585, 5.435, 1.679], [3.86, 11.092, 3.124], [6.071, 10.005, 0.272], [5.217, 9.715, 8.819], [10.449, 0.55, 9.496], [7.379, 2.618, 5.166]], "O": [[8.459, 4.519, 0.363], [5.604, 2.785, 7.413], [9.276, 3.606, 9.225], [0.01, 1.769, 7.243], [10.987, 4.801, 6.48], [2.495, 0.154, 5.588], [4.434, 5.33, 7.788], [8.164, 1.647, 11.296], [2.458, 4.788, 9.595], [2.329, 10.474, 10.384], [2.724, 7.986, 1.98], [0.596, 0.511, 3.178], [0.654, 3.629, 3.17], [10.431, 8.261, 10.984], [5.264, 3.31, 11.069], [0.144, 9.658, 5.509], [6.195, 1.388, 1.641], [8.7, 9.023, 5.207], [7.042, 5.252, 2.601], [6.541, 7.514, 7.428], [0.884, 10.748, 7.992], [7.252, 4.953, 6.997], [7.676, 10.518, 9.592], [6.839, 5.87, 9.498], [9.805, 5.862, 2.647], [9.384, 9.871, 7.697], [9.567, 8.928, 2.357], [0.548, 4.536, 0.025], [2.862, 3.231, 6.658], [3.383, 1.38, 0.415], [3.553, 2.4, 4.211], [0.831, 1.273, 0.58], [2.308, 4.827, 4.81], [8.96, 6.538, 8.127], [7.981, 0.577, 3.395]], "Si": [[1.218, 5.573, 10.364], [7.367, 6.231, 7.978], [3.212, 6.866, 0.788], [6.082, 8.346, 0.847], [6.027, 10.645, 10.049], [0.107, 0.161, 1.599], [3.46, 3.735, 5.214], [1.135, 8.271, 6.121], [8.597, 2.034, 4.125], [0.381, 0.792, 8.501]]}}, "run_times": ["melt and quench on the learned potential PET-MAD-S 1.6 (with VASP's single points, to correct its pressure), 6 runs (99 to 101 atoms): 7,954 to 8,485 s each on 4 vCPUs (AMD EPYC).", "r²SCAN+rVV10 relaxation in VASP, 6 runs (99 to 101 atoms): 337 to 3,162 s each on 16 vCPUs (AMD EPYC, Intel Xeon).", "r²SCAN response to a field in VASP, 4 runs (99 to 101 atoms): 1,727 to 2,724 s each on 16 vCPUs (AMD EPYC).", "r²SCAN response to a field in VASP (again, by damped steps, as the Born charges had missed their sum rule) (99 atoms): 2,980 s on 16 vCPUs (Intel Xeon).", "r²SCAN+rVV10 force constants in VASP, 4 runs (99 to 101 atoms): 584 to 1,637 s each on 16 vCPUs (AMD EPYC, Intel Xeon).", "r²SCAN+rVV10 elastic constants in VASP, 6 runs (99 to 101 atoms): 845 to 2,146 s each on 16 vCPUs (AMD EPYC, Intel Xeon).", "HSE06 levels in VASP, 4 runs (99 to 101 atoms): 237 to 559 s each on 16 vCPUs (AMD EPYC, Intel Xeon).", "r²SCAN optical spectrum in VASP, 4 runs (99 to 101 atoms): 759 to 1,012 s each on 16 vCPUs (AMD EPYC, Intel Xeon)."]}